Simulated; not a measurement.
{"formula": "C12H12FNO3", "space_group": "P-1", "property": "band gap under pressure", "method": {"name": "r²SCAN+rVV10, from cells of slightly less and more volume with the shape and atoms relaxed, at 0 K", "program": "dft", "known_error": "In our tests of r²SCAN on nine mostly stiff crystals without moments, the gap's dE/d ln V was on average 1.0 eV from the measured one and its dE/dP 7 meV per GPa, though a soft crystal's error per GPa can be many times that."}, "notes": ["Its molecules, chains or layers are only weakly bound to one another, so the modulus, and any slope per GPa, is rough.", "The remaining notes are on the crystal's structure and ground state.", "In a crystal of molecules, the gap in r²SCAN+rVV10 was typically 35 to 45% narrower than by G₀W₀ in our tests."], "caution": "Some of these results are doubtful; see the notes after them.", "values": {"gap_slope_with_pressure_meV_per_GPa": -72.8, "gap_slope_with_log_volume_eV": 0.84, "least_direct_gap_slope_with_log_volume_eV": 0.99, "hydrostatic_bulk_modulus_GPa": 11.6}, "structure": {"cell": {"a": 7.55, "b": 7.578, "c": 9.696, "alpha": 98.79, "beta": 107.46, "gamma": 92.06}, "sites": [["C", "2i", 0.0042, 0.0204, 0.2916], ["C", "2i", 0.0306, 0.7859, 0.0479], ["C", "2i", 0.126, 0.596, 0.3857], ["C", "2i", 0.1409, 0.1962, 0.928], ["C", "2i", 0.1533, 0.0788, 0.8066], ["C", "2i", 0.1775, 0.0042, 0.2689], ["C", "2i", 0.1855, 0.8869, 0.1455], ["C", "2i", 0.3023, 0.7118, 0.4688], ["C", "2i", 0.3335, 0.5933, 0.8211], ["C", "2i", 0.3626, 0.2101, 0.4859], ["C", "2i", 0.4714, 0.6921, 0.4279], ["C", "2i", 0.475, 0.5636, 0.2997], ["H", "2i", -0.0116, 0.1097, 0.3847], ["H", "2i", 0.0249, 0.6207, 0.4446], ["H", "2i", 0.0437, 0.6946, 0.9548], ["H", "2i", 0.07, 0.6255, 0.275], ["H", "2i", 0.1512, 0.4545, 0.3723], ["H", "2i", 0.19, 0.6272, 0.7871], ["H", "2i", 0.2626, 0.2745, 1.0054], ["H", "2i", 0.2862, 0.0631, 0.7873], ["H", "2i", 0.24, 0.2256, 0.521], ["H", "2i", 0.3631, 0.5368, 0.9217], ["H", "2i", 0.427, 0.7128, 0.8378], ["H", "2i", 0.4649, 0.085, 0.3364], ["O", "2i", 0.3021, 0.8253, 0.5763], ["O", "2i", 0.339, 0.4843, 0.2047], ["O", "2i", 0.3494, 0.4632, 0.7022], ["N", "2i", 0.3428, 0.0987, 0.3617], ["F", "2i", 0.3534, 0.8741, 0.1231]], "relaxed_in": "r²SCAN+rVV10", "starting_structure": "a measured one from the Crystallography Open Database"}, "ground_state": {"method": "r²SCAN+rVV10", "program": "dft", "energy_above_hull_meV_per_atom": 242, "band_gap_eV": 2.52, "magnetic_order": "none"}, "notes_on_the_results": {"notes": ["With 2% less and more volume (steps of 0.02 in ln V), and the shape and atoms relaxed, the pressure changes by +0.25 and −0.21 GPa, which is a bulk modulus of 11.6 GPa. Each 1% of volume changes a by 0.26%, b by 0.54% and c by 0.32%, and the angles too.", "The r²SCAN+rVV10 gap changes by −16 meV when squeezed and by +17 meV when stretched, so dE/d ln V is 0.84 eV and dE/dP is −72.8 meV per GPa.", "The least direct gap changes by −20 meV when squeezed and by +20 meV when stretched, so its dE/d ln V is 0.99 eV and its dE/dP is −85.2 meV per GPa.", "A slope of under 1 eV in the volume is within the method's error, so even its sign is unsure.", "The remaining notes are on the crystal's structure and ground state.", "Its volume ends 6% smaller than in the measured structure from which it began. The calculation leaves out thermal and zero-point expansion."]}, "run_times": {"this_property": ["r²SCAN+rVV10 relaxation in a fixed cell, 11 runs (58 atoms, 96 k-points): from 44 s (1 step) to 3.5 min (11 steps) on 16 vCPUs (Intel Xeon), summing to 22 min.", "r²SCAN+rVV10 single point with band energies, 3 runs (58 atoms, 18 k-points): from 16 s (bands at 52 k-points) to 22 s (bands at 55 k-points) on 16 vCPUs (Intel Xeon), summing to 59 s.", "Together these used 6.1 vCPU-hours."]}}